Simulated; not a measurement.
{"title": "First ligand exchange, on Si(100)-(2×1), with one OH and one H on each dimer, and every OH on the same side of the row: BCl₃ binds at O–H and loses Cl as HCl", "sort": "first ligand exchange", "process": "Steps of this sort occur in a precursor's half-cycle of atomic layer deposition. These molecules and this surface are one of many combinations that were calculated for comparison, and need not be a working process.", "equation": "O–H* + BCl₃ → O–BCl₂* + HCl", "notation": "A star marks what is bound to the surface.", "surface": "Si(100)-(2×1), with one OH and one H on each dimer, and every OH on the same side of the row", "molecules": ["BCl₃, boron trichloride", "HCl, hydrogen chloride"], "series": [{"series": "on several surfaces: BCl₃ binds at X–H and loses Cl as HCl", "what_changes": "the surface", "here": "Si(100)-(2×1), with one OH and one H on each dimer, and every OH on the same side of the row"}, {"series": "on Si(100)-(2×1), with one OH and one H on each dimer, and every OH on the same side of the row: MCl₃ binds at O–H and loses Cl as HCl", "what_changes": "the central atom M", "here": "B"}, {"series": "on Si(100)-(2×1), with one OH and one H on each dimer, and every OH on the same side of the row: BCl₃ loses one Cl after another, the first as it arrives from the gas", "what_changes": "the number of ligands already lost", "here": 0}], "method": {"slab": "The slab was cut from the bulk crystal, with 7 atomic layers and an H-capped back. The lowest 2 layers and their H are held. The best arrangements from annealing with the learned potential PET-MAD-S were at most 0.01 eV lower in DFT. The cell has r²SCAN+rVV10's own lattice constants. For this record DFT relaxed all but the 32 held atoms of the slab's 84 (Si₅₆H₂₄O₄), in a periodic cell of 10.87 by 10.87 Å at 90° (1.18 nm²) that is 27.5 Å high. Any DFT that went into making the slab beforehand, as for its lattice constants, was done in our DFT code, another plane-wave PAW code.", "dft": "Plane-wave PAW DFT in VASP 6.6.1, with a cutoff of 500 eV, a 2×2 mesh of k-points shifted from Γ by 0.5 and 0.5 of a step, Gaussian smearing of 0.01 eV and a dipole correction. Each gas is one molecule in a box, at the same cutoff. The PAW datasets are VASP's B_GW, Cl_h, H_GW, O_GW_new and Si, whose projectors are applied in real space on slabs. Structures were converged on r²SCAN+rVV10's own forces, to 0.03 eV/Å unless a doubt says otherwise, by our optimiser, in which a learned potential only chooses the next point. Each energy is then a single point from a fresh start, with its total moment held at a whole number. Where a closed shell on a slab had orbitals that polarise easily, or a narrow gap, a start with opposed moments was tried too, and a triplet if that won, if the gap was narrow or, in r²SCAN+rVV10, if one atom had filled and empty levels close together. A molecule with a small gap was tried at other total moments. Other methods began from r²SCAN+rVV10's moments, and on a slab kept an open shell's total. The lowest state is given, and that search can miss a lower one. The values in HSE06-D3(BJ), rev-vdW-DF2 and RPBE are such single points on r²SCAN+rVV10's structures, and not those methods' own minima or saddles. RPBE has no dispersion term, so can put a state that dispersion binds, as it does a large adsorbed molecule, far too high. Short launches in RPBE start each run, seed its spins, and print the charges of r²SCAN+rVV10's orbitals, which they then hold still. Their energies and forces, of which VASP can warn, aren't used.", "search": "Paths were searched with the potential PET-MAD (PET-MAD-S 1.6, learned from r²SCAN without spin), with D3(BJ) added. From 2 choices of reacting atoms it relaxed 224 poses with the bonds half made, tried to climb from 32 of them to saddles, and drove the bonds from 20 other starts, and found 52 paths, repeats included. A second learned potential made 155 further searches for saddles and relaxed 200 poses of the adsorbed gas. The path that is given began as the second potential's proposal. 8 of the lowest paths were then tried in DFT. The record gives one that runs downhill from the gas if there is one, and otherwise the lowest, preferring those without side reactions. Each saddle has a negative curvature in DFT, and was followed down on both sides. A lower path, or another reaction altogether, may exist. Any barrier between the gas and the path's start wasn't searched for in DFT.", "clusters": "A value “on a cluster” is the slab's in HSE06-D3(BJ), plus the named method's less HSE06-D3(BJ)'s on H4BCl3OSi, which is cut from each structure around the reacting atoms, with H on its 3 cut bonds. A gas is its own cluster. Those runs are PySCF's, all-electron and scalar-relativistic (X2C), with density fitting and no counterpoise correction. The functionals are in x2c-TZVPPall with added diffuse functions, and the VV10 and rVV10 terms are evaluated on densities that were converged without them. CCSD(T) is on restricted Hartree–Fock orbitals in x2c-TZVPPall, with a frozen core, and without the empty natural orbitals that MP2 and HSE06 hardly fill. MP2 adds those orbitals and the step to x2c-QZVPPall with diffuse functions, without extrapolating. Whatever the cluster leaves out, such as most of a molecule's binding by dispersion, stays the hybrid's. As a test of the cut, the change from r²SCAN+rVV10 to HSE06-D3(BJ) in the barrier differs by 0.00 eV between cluster and slab, or 0% of that value. In six other cases, ωB97M-V's values on a cluster lay a mean 0.07 eV (6%) from its values on the whole slab in our DFT code, mostly binding more, and 0.19 eV (25%) for one adsorption.", "zero_point_terms": "They are harmonic, from the vibrations of 7 atoms at and around the reacting bonds, with all the others held. Each is for r²SCAN+rVV10's own states, and needn't suit a method whose value is between others. DFT's are from central differences of 0.03 Å, which soften the turning of an X–H, so that a free H₂'s or HF's reads up to about 200i cm⁻¹. "}, "known_errors": ["This sort of step missed our check against measurements. Against 4 measured apparent activation energies, of silanes with silica's OH and of water with Al–CH₃, with zero-point terms added, r²SCAN+rVV10 was off by 0.27 eV on average (31% of their mean size), and too low in 2. On the same structures the error was 0.26 eV (30%) in HSE06-D3(BJ), 0.28 eV (33%) in rev-vdW-DF2, 0.48 eV (56%) in RPBE. Of 5 differences over 0.3 eV between those cases, r²SCAN+rVV10 had the right sign in 3, and was off by 0.45 eV (55%) on average. One reference was measured in supercritical CO₂, and one is our slope through two measured rates. No barrier of a metal precursor, or on a nitride, was checked. As a rough test of energies, one molecule's ligand exchanges in r²SCAN+rVV10 released this share of a whole cycle's measured heat, which includes the film's condensation: 72% for Al₂O₃. These checks, and any counts of repeated searches, are from calculations in our DFT code, another code. On our DFT code's structures for 81 cases, VASP's barriers and energies differed from that code's by a mean 0.016 eV in r²SCAN+rVV10 (1.4% of their mean size), by 0.009 eV or less in HSE06-D3(BJ) and RPBE (under 1%), and by 0.031 eV in rev-vdW-DF2 (3%). In the 38 quickest of 64 cases that were repeated whole, r²SCAN+rVV10's values differed by a median 0.013 eV (1%). But three of those searches ended with another path or site, and had values up to fourfold, or 1.5 eV, apart.", "In 97 random steps of this kind, searched with one potential, a second search with twice the tries found a path more than 0.1 eV lower, or one with no barrier, in 16, where barriers averaged 0.9 eV. Three slower ones hadn't ended, and neither search can find a mechanism that wasn't among its routes.", "In our DFT code, a finer k-mesh moved barriers and reaction energies by under 0.01 eV on average (under 1%), and by 0.17 eV at most.", "Energies are electronic ones, extrapolated to no smearing, with no zero-point, thermal or entropy terms and no spin–orbit coupling. They hold for this slab and coverage, and the slab's size wasn't varied for this case."], "reacting_bonds": {"site_and_mechanism": "at an OH bonded to one Si, with that group's own hydrogen", "bonds_to_form": ["H84–Cl86", "B85–O83"], "bonds_to_break": ["O83–H84"], "bonds_free_to_break_or_stay": ["B85–Cl86"]}, "outcome": "One saddle was found on the path.", "values": [{"quantity": "barrier", "definition": "The energy of the saddle less that of the path's start.", "eV": {"r²SCAN+rVV10": 0.98, "CCSD(T) on a cluster": 1.15, "HSE06-D3(BJ)": 1.04, "rev-vdW-DF2": 0.96, "RPBE": 0.8, "ωB97M-V on a cluster": 1.12}, "agreement": "The slab's 3 methods with dispersion span 0.08 eV, or 8% of r²SCAN+rVV10's value.", "zero_point_term_to_add_eV": {"r²SCAN+rVV10": -0.09}}, {"quantity": "saddle's energy from the gas", "definition": "The energy of the saddle less that of the reactants apart. It's negative where the saddle lies below the gas's level.", "eV": {"r²SCAN+rVV10": -0.07, "CCSD(T) on a cluster": 0.05, "HSE06-D3(BJ)": -0.08, "rev-vdW-DF2": -0.09, "RPBE": 0.91, "ωB97M-V on a cluster": -0.03}, "agreement": "The slab's 3 methods with dispersion agree on the sign, and span 0.02 eV. RPBE, without dispersion, has the opposite sign to r²SCAN+rVV10. CCSD(T) on a cluster has the opposite sign to r²SCAN+rVV10.", "zero_point_term_to_add_eV": {"r²SCAN+rVV10": -0.04}}, {"quantity": "reverse barrier", "definition": "The energy of the saddle less that of the path's end.", "eV": {"r²SCAN+rVV10": 0.85, "CCSD(T) on a cluster": 1.05, "HSE06-D3(BJ)": 0.88, "rev-vdW-DF2": 0.79, "RPBE": 0.87, "ωB97M-V on a cluster": 0.99}, "agreement": "The slab's 3 methods with dispersion span 0.09 eV, or 11% of r²SCAN+rVV10's value.", "zero_point_term_to_add_eV": {"r²SCAN+rVV10": 0.01}}, {"quantity": "largest rise", "definition": "Each method's own largest rise from one state to a later one, between the reactants and the products, among the states that it calculated. In r²SCAN+rVV10 it's from the path's start to the saddle.", "eV": {"r²SCAN+rVV10": 0.98, "CCSD(T) on a cluster": 1.15, "HSE06-D3(BJ)": 1.04, "rev-vdW-DF2": 0.96, "RPBE": 0.91, "ωB97M-V on a cluster": 1.12}, "agreement": "The slab's 3 methods with dispersion span 0.08 eV, or 8% of r²SCAN+rVV10's value.", "zero_point_term_to_add_eV": {"r²SCAN+rVV10": -0.09}}, {"quantity": "adsorption energy", "definition": "The energy of the path's start less that of the reactants apart. It's negative where the gas binds. In that state O83–B85 formed already, though none of the step's bonds has parted. Only places near the reacting sites were searched.", "eV": {"r²SCAN+rVV10": -1.05, "CCSD(T) on a cluster": -1.1, "HSE06-D3(BJ)": -1.12, "rev-vdW-DF2": -1.05, "RPBE": 0.11, "ωB97M-V on a cluster": -1.15}, "agreement": "The slab's 3 methods with dispersion agree on the sign, and span 0.07 eV, or 7% of r²SCAN+rVV10's value. RPBE, without dispersion, has the opposite sign to r²SCAN+rVV10.", "zero_point_term_to_add_eV": {"r²SCAN+rVV10": 0.05}}, {"quantity": "reaction energy", "definition": "The energy of the products apart less that of the reactants apart. It's negative where the step releases energy. The surface after was relaxed from this path's end, and may not be in its lowest form.", "eV": {"r²SCAN+rVV10": -0.69, "CCSD(T) on a cluster": -0.79, "HSE06-D3(BJ)": -0.73, "rev-vdW-DF2": -0.68, "RPBE": -0.31, "ωB97M-V on a cluster": -0.78}, "agreement": "The slab's 3 methods with dispersion agree on the sign, and span 0.05 eV, or 7% of r²SCAN+rVV10's value. RPBE, without dispersion, has the same sign as r²SCAN+rVV10.", "zero_point_term_to_add_eV": {"r²SCAN+rVV10": -0.08}}, {"quantity": "reaction energy before anything leaves", "definition": "The energy of the path's end less that of the reactants apart.", "eV": {"r²SCAN+rVV10": -0.92, "CCSD(T) on a cluster": -1.01, "HSE06-D3(BJ)": -0.95, "rev-vdW-DF2": -0.88, "RPBE": 0.04, "ωB97M-V on a cluster": -1.01}, "agreement": "The slab's 3 methods with dispersion agree on the sign, and span 0.07 eV, or 8% of r²SCAN+rVV10's value. RPBE, without dispersion, has the opposite sign to r²SCAN+rVV10.", "zero_point_term_to_add_eV": {"r²SCAN+rVV10": -0.04}}, {"quantity": "desorption energy of what leaves", "definition": "The energy of the products apart less that of the path's end. It includes the surface's relaxation afterwards, and no barrier to it was searched for.", "eV": {"r²SCAN+rVV10": 0.24, "CCSD(T) on a cluster": 0.22, "HSE06-D3(BJ)": 0.22, "rev-vdW-DF2": 0.2, "RPBE": -0.34, "ωB97M-V on a cluster": 0.24}, "agreement": "The slab's 3 methods with dispersion agree on the sign, and span 0.04 eV, or 17% of r²SCAN+rVV10's value. RPBE, without dispersion, has the opposite sign to r²SCAN+rVV10.", "zero_point_term_to_add_eV": {"r²SCAN+rVV10": -0.04}}], "rate_constants": {"about": "log₁₀ of rates in s⁻¹ over one saddle at one site, by harmonic transition-state theory. Each takes its method's energies, and r²SCAN+rVV10's quantum vibrations of the atoms that the zero-point terms cover, with those under 50 cm⁻¹ raised to that. The spread is that of the methods with dispersion. It isn't the whole error, since tunnelling, other paths, anharmonic motion and the other atoms' entropy are left out. None is given where a barrier is too low for the theory, or from a molecule that the method binds by under 3kT. They haven't been checked against measurements, and aren't rates of growth or etching.", "tables": [{"of": "From the gas over the saddle. It's for a free site and an ideal gas at 1 Torr, and holds while adsorbed molecules mostly desorb again. None is given where they would mostly fill the site.", "rates": [{"celsius": 200, "log10_per_second": {"r²SCAN+rVV10": 1.5, "CCSD(T) on a cluster": 0.3, "HSE06-D3(BJ)": 1.6, "rev-vdW-DF2": 1.8, "RPBE": -8.9, "ωB97M-V on a cluster": 1.1}, "spread_in_decades": 1.5}, {"celsius": 300, "log10_per_second": {"r²SCAN+rVV10": 1.4, "CCSD(T) on a cluster": 0.4, "HSE06-D3(BJ)": 1.5, "rev-vdW-DF2": 1.6, "RPBE": -7.2, "ωB97M-V on a cluster": 1.0}, "spread_in_decades": 1.2}, {"celsius": 400, "log10_per_second": {"r²SCAN+rVV10": 1.4, "CCSD(T) on a cluster": 0.5, "HSE06-D3(BJ)": 1.4, "rev-vdW-DF2": 1.5, "RPBE": -6.0, "ωB97M-V on a cluster": 1.0}, "spread_in_decades": 1.0}]}, {"of": "From the path's start over the saddle. The molecule can desorb instead, so this doesn't rank gases by how readily they react.", "rates": [{"celsius": 100, "log10_per_second": {"r²SCAN+rVV10": 0.8, "CCSD(T) on a cluster": -1.4, "HSE06-D3(BJ)": 0.0, "rev-vdW-DF2": 1.1, "RPBE": null, "ωB97M-V on a cluster": -1.1}, "spread_in_decades": 2.5}, {"celsius": 200, "log10_per_second": {"r²SCAN+rVV10": 3.5, "CCSD(T) on a cluster": 1.7, "HSE06-D3(BJ)": 2.8, "rev-vdW-DF2": 3.7, "RPBE": null, "ωB97M-V on a cluster": 2.0}, "spread_in_decades": 2.0}, {"celsius": 300, "log10_per_second": {"r²SCAN+rVV10": 5.2, "CCSD(T) on a cluster": 3.7, "HSE06-D3(BJ)": 4.6, "rev-vdW-DF2": 5.4, "RPBE": null, "ωB97M-V on a cluster": 3.9}, "spread_in_decades": 1.7}, {"celsius": 400, "log10_per_second": {"r²SCAN+rVV10": 6.4, "CCSD(T) on a cluster": 5.1, "HSE06-D3(BJ)": 5.9, "rev-vdW-DF2": 6.5, "RPBE": null, "ωB97M-V on a cluster": 5.3}, "spread_in_decades": 1.4}]}, {"of": "Backwards from the path's end over the saddle. The molecule can desorb instead, so this doesn't rank gases by how readily they react.", "rates": [{"celsius": 100, "log10_per_second": {"r²SCAN+rVV10": 0.1, "CCSD(T) on a cluster": -2.6, "HSE06-D3(BJ)": -0.2, "rev-vdW-DF2": 1.0, "RPBE": null, "ωB97M-V on a cluster": -1.7}, "spread_in_decades": 3.6}, {"celsius": 200, "log10_per_second": {"r²SCAN+rVV10": 2.5, "CCSD(T) on a cluster": 0.4, "HSE06-D3(BJ)": 2.2, "rev-vdW-DF2": 3.2, "RPBE": null, "ωB97M-V on a cluster": 1.0}, "spread_in_decades": 2.8}, {"celsius": 300, "log10_per_second": {"r²SCAN+rVV10": 4.0, "CCSD(T) on a cluster": 2.3, "HSE06-D3(BJ)": 3.8, "rev-vdW-DF2": 4.6, "RPBE": null, "ωB97M-V on a cluster": 2.8}, "spread_in_decades": 2.3}, {"celsius": 400, "log10_per_second": {"r²SCAN+rVV10": 5.1, "CCSD(T) on a cluster": 3.6, "HSE06-D3(BJ)": 4.9, "rev-vdW-DF2": null, "RPBE": null, "ωB97M-V on a cluster": 4.1}}]}]}, "notes": ["A separate search over sites and conformers found no product of this equation alone that lies more than 0.05 eV below this path's.", "HSE06-D3(BJ)'s exact exchange is on VASP's coarser grid (PRECFOCK = Fast). "], "states": {"about": "All of these are r²SCAN+rVV10's, unless a key names another method. An atom's number is its place in the cell, and a bonded neighbour is any atom within about 1.3 times the sum of the covalent radii, which at a saddle can be a mere contact. Energies count from the surface before the step, with any arriving gas far away. An imaginary wavenumber is from DFT's curvature along a direction that the optimiser's model gave, so its size is roughly a lower limit. Stiff vibrations are the harmonic ones above 1300 cm⁻¹, of the atoms around the reacting bonds alone. A slab's gap and edges are those of the whole thin slab at its k-points, surface states and underside included, so they aren't the material's own. Those points omit Γ, so they can overstate even the slab's gap, and serve only to compare states. Where a molecule has no bound empty level, its LUMO is a state of its box. The dipole is the whole cell's, and is positive where its positive end is on top. Bader's charges are left out where their basins were doubtful, and on a slab with covalent bonds between like atoms, where their signs can mislead. Hirshfeld's are on another scale, and are usually several times smaller. ", "in_order": [{"state": "the surface before the step", "is": "a minimum", "lengths_Å": {"O83–H84": 0.96}, "stiff_vibrations_per_cm": [3788], "bonded_neighbours_Å": {"O83": "H84 0.96, Si56 1.67", "H84": "O83 0.96"}, "hirshfeld_charges_e": {"O83": -0.3, "H84": 0.17}, "gap_eV": {"r²SCAN+rVV10": 1.55, "HSE06-D3(BJ)": 1.99}, "band_edges_from_the_vacuum_eV": {"r²SCAN+rVV10": {"highest_filled": -4.94, "lowest_empty": -3.39}, "HSE06-D3(BJ)": {"highest_filled": -5.25, "lowest_empty": -3.26}}, "dipole_e_Å": 0.22}, {"state": "the arriving gas", "is": "a molecule of BCl₃", "lengths_Å": {"B85–Cl86": 1.74}, "bonded_neighbours_Å": {"B85": "Cl86 1.74, Cl87 1.74, Cl88 1.74", "Cl86": "B85 1.74"}, "hirshfeld_charges_e": {"B85": 0.16, "Cl86": -0.05}, "homo_lumo_gap_eV": {"r²SCAN+rVV10": 5.67, "HSE06-D3(BJ)": 6.54}}, {"state": "the path's start", "is": "a minimum", "energy_eV": -1.05, "lengths_Å": {"H84–Cl86": 3.44, "B85–O83": 1.53, "O83–H84": 1.0, "B85–Cl86": 1.85}, "stiff_vibrations_per_cm": [1307, 3179], "bonded_neighbours_Å": {"O83": "H84 1.00, B85 1.53, Si56 1.77", "H84": "O83 1.00", "B85": "O83 1.53, Cl87 1.81, Cl86 1.85, Cl88 1.86", "Cl86": "B85 1.85"}, "hirshfeld_charges_e": {"O83": -0.16, "H84": 0.14, "B85": 0.14, "Cl86": -0.1}, "gap_eV": {"r²SCAN+rVV10": 1.59, "HSE06-D3(BJ)": 2.02}, "dipole_e_Å": -0.33}, {"state": "the saddle", "is": "a saddle", "energy_eV": -0.07, "lengths_Å": {"H84–Cl86": 1.77, "B85–O83": 1.46, "O83–H84": 1.07, "B85–Cl86": 2.49}, "angles_deg": {"O83–H84–Cl86": 138, "B85–Cl86–H84": 48, "H84–O83–B85": 93, "Cl86–B85–O83": 80}, "imaginary_wavenumber_per_cm": 381, "stiff_vibrations_per_cm": [2182], "bonded_neighbours_Å": {"O83": "H84 1.07, B85 1.46, Si56 1.78", "H84": "O83 1.07", "B85": "O83 1.46, Cl87 1.74, Cl88 1.75", "Cl86": "none"}, "hirshfeld_charges_e": {"O83": -0.17, "H84": 0.11, "B85": 0.2, "Cl86": -0.19}, "gap_eV": {"r²SCAN+rVV10": 1.55, "HSE06-D3(BJ)": 1.99}, "dipole_e_Å": -0.22}, {"state": "the path's end", "is": "a minimum", "energy_eV": -0.92, "lengths_Å": {"H84–Cl86": 1.29, "B85–O83": 1.32, "O83–H84": 3.23, "B85–Cl86": 3.11}, "stiff_vibrations_per_cm": [1372, 2832], "bonded_neighbours_Å": {"O83": "B85 1.32, Si56 1.68", "H84": "Cl86 1.29", "B85": "O83 1.32, Cl87 1.75, Cl88 1.79", "Cl86": "H84 1.29"}, "hirshfeld_charges_e": {"O83": -0.26, "H84": 0.1, "B85": 0.21, "Cl86": -0.02}, "gap_eV": {"r²SCAN+rVV10": 1.57, "HSE06-D3(BJ)": 2.01}, "dipole_e_Å": -0.04}, {"state": "the surface after the step", "is": "a minimum", "lengths_Å": {"B85–O83": 1.32}, "stiff_vibrations_per_cm": [1386], "bonded_neighbours_Å": {"O83": "B85 1.32, Si56 1.69", "B85": "O83 1.32, Cl87 1.75, Cl88 1.79"}, "hirshfeld_charges_e": {"O83": -0.25, "B85": 0.22}, "gap_eV": {"r²SCAN+rVV10": 1.56, "HSE06-D3(BJ)": 2.0}, "band_edges_from_the_vacuum_eV": {"r²SCAN+rVV10": {"highest_filled": -5.27, "lowest_empty": -3.71}, "HSE06-D3(BJ)": {"highest_filled": -5.58, "lowest_empty": -3.58}}, "dipole_e_Å": 0.0}, {"state": "the leaving gas", "is": "a molecule of HCl", "lengths_Å": {"H84–Cl86": 1.28}, "stiff_vibrations_per_cm": [2978], "bonded_neighbours_Å": {"H84": "Cl86 1.28", "Cl86": "H84 1.28"}, "hirshfeld_charges_e": {"H84": 0.11, "Cl86": -0.11}, "homo_lumo_gap_eV": {"r²SCAN+rVV10": 7.79, "HSE06-D3(BJ)": 8.31}}]}, "structures": {"about": "Positions in Å of the reacting groups and the atoms that hold them, with the vacuum along +z. The slab is periodic in its plane, so two bonded atoms may be printed a cell apart. The minima and saddles are r²SCAN+rVV10's.", "the path's start": "Si56 11.46 2.23 14.82; O83 11.26 3.00 16.40; H84 11.89 3.74 16.59; B85 10.35 2.57 17.54; Cl86 8.60 2.83 16.99; Cl87 10.81 3.58 18.98; Cl88 10.64 0.75 17.79", "the saddle": "Si56 11.43 2.17 14.84; O83 10.95 2.76 16.45; H84 9.92 3.06 16.47; B85 10.85 2.10 17.75; Cl86 8.46 2.67 17.39; Cl87 11.32 3.04 19.13; Cl88 10.91 0.35 17.79", "the path's end": "Si56 11.44 2.19 14.92; O83 11.16 2.73 16.50; H84 8.19 3.87 17.09; B85 10.99 2.23 17.71; Cl86 7.96 2.60 17.09; Cl87 10.95 3.27 19.12; Cl88 10.86 0.46 17.97"}, "run_times": ["search for the step's paths with the learned potential PET-MAD and D3(BJ) (88 atoms): 1,787 s on 16 vCPUs (AMD EPYC).", "first guesses at the step's saddles with the learned potential PET-MAD and D3(BJ) (88 atoms): 286 s on 16 vCPUs (AMD EPYC).", "searches for saddles and their ends with a learned potential, and not DFT, 3 runs (88 atoms): 21 to 93 s each on one shared H100.", "relaxations with a learned potential, and not DFT, 2 runs (86 to 88 atoms): 29 to 31 s each on one shared H100.", "checks of the proposed structures with the learned potential PET-MAD and D3(BJ), 2 runs (88 atoms): 45 to 149 s each on 8 vCPUs (AMD EPYC).", "search for the lowest product with the learned potential PET-MAD and D3(BJ) (88 atoms): 249 s on 16 vCPUs (Intel Xeon).", "single points of a molecule or a capped cluster in HSE06-D3(BJ), ωB97M-V, r²SCAN+rVV10, in a triple-zeta basis, in PySCF, 7 runs (2 to 10 atoms): 13 to 86 s each on 8 vCPUs (AMD EPYC, Intel Xeon).", "CCSD(T) of a molecule or a capped cluster in a triple-zeta basis, with MP2 in a quadruple-zeta one, in PySCF, 7 runs (2 to 10 atoms): 7 to 161 s each on 8 vCPUs (AMD EPYC, Intel Xeon)."]}